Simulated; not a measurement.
{"formula": "GdScO3", "space_group": "Pnma", "property": "the electronic and static permittivities, Born charges and optical vibrations at Γ", "method": {"name": "the dielectric response, starting from the crystal as relaxed in revPBE+D3", "program": "our DFT code", "run_in": "revPBE+D3", "as_run": ["Our DFT code calculated the response to a field and the vibrations at Γ by perturbation theory in revPBE+D3, for the relaxed crystal, in its magnetic order."], "by_quantity": ["birefringence: revPBE+D3, of the electrons alone, at long wavelengths; in size", "refractive index: revPBE+D3, of the electrons alone, at long wavelengths"], "in_general": "Perturbation theory gives the electronic permittivity and, except in most magnets, the Born charges. Where it can't take the ground state's functional, another stands in. Harmonic vibrations give the ions' part. Against measurements, r²SCAN's electronic permittivity was typically 5% off (HSE06's 2%), at worst 31% high or 66% low, and the top frequency 3%. Across 120 crystals, r²SCAN's static permittivity was typically 4% off below 20, and 21% above. Our DFT code gives the electrons' response and force constants. A repeat uses VASP. Our own scripts take slopes where runs give only forces or Berry phases, impose symmetry and sum rules, find the modes, and apply Gonze and Lee's formulas."}, "notes": ["Our DFT code calculated the response to a field and the vibrations at Γ by perturbation theory in revPBE+D3, for the relaxed crystal, in its magnetic order."], "values": {"electronic_permittivity": 4.96, "static_permittivity": 28.4, "refractive_index": 2.228, "birefringence": 0.061, "lowest_optical_vibration_at_Γ_in_cm⁻¹": 82, "highest_vibration_at_Γ_without_the_longitudinal_shift_in_cm⁻¹": 656, "highest_vibration_at_Γ_with_the_longitudinal_shift_in_cm⁻¹": 665}, "structure": {"cell": {"a": 5.744, "b": 7.932, "c": 5.471}, "sites": [["Gd", "4c", 0.0606, 0.25, 0.4823], ["Sc", "4a", 0, 0, 0], ["O", "4c", 0.4499, 0.25, 0.623], ["O", "8d", 0.1946, 0.5638, 0.6916]], "relaxed_in": "revPBE+D3", "starting_structure": "a measured one from the Crystallography Open Database"}, "notes_on_the_results": {"notes": ["Electronic permittivity ε∞, with the ions held: 5.03 along a, 4.79 along b and 5.06 along c, with a mean of 4.96. Well below the gap and above the vibrations, the mean gives a refractive index of 2.228, and the birefringence is 0.061.", "Born charges in e, as means over directions: Gd +3.97 (principal values +3.62, +3.94 and +4.36), Sc +4.08, O1 −2.71 (principal values −3.07, −3.07 and −1.98), O2 −2.68 (principal values −3.31, −2.56 and −2.16).", "Static permittivity, with the ions free and the cell held: 24.6 along a, 32.3 along b and 28.5 along c, with a mean of 28.4. Of the 23.5 that the ions add to the mean, 5.83 comes from the vibration at 120 cm⁻¹ (kinetic energy 70% O, 19% Gd and 11% Sc), 3.95 from that at 164 cm⁻¹ (56% O, 28% Gd and 15% Sc) and 2.11 from that at 189 cm⁻¹ (42% O, 33% Gd and 26% Sc). The lowest vibration that adds 0.1 or more is at 93 cm⁻¹ (82% Gd and 13% Sc), and adds 0.34. The polar vibrations' mean frequency, weighted by what each adds and taken over inverse squares, is 172 cm⁻¹.", "Optical vibrations at Γ, without the longitudinal shift, run from 82 to 656 cm⁻¹, and number 57. The lowest one's kinetic energy is 76% Gd and 18% O, and the highest one's 100% O. With the field that a long polar wave brings, the highest frequency in any direction is 665 cm⁻¹, and that vibration's kinetic energy is 76% O and 20% Sc."]}, "run_times": {"this_calculation": ["Our DFT code, revPBE+D3 DFPT Γ-point phonons, permittivity and Born charges with their ground state (20 atoms, 36 k-points, 144-point k-mesh for the field's response in a reduced basis, spin-polarised): 7.8 min on 16 vCPUs (AMD EPYC)."]}}